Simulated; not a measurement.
{"formula": "Gd3In", "space_group": "Pm-3m", "property": "optical response and colour of a metal", "method": {"name": "r²SCAN", "program": "dft", "known_error": "In our tests on 21 metals, its reflectance near 633 nm missed the measured one by 4 percentage points in the median, but by 19 to 28 in copper, TiN and AuAl₂, and in an earlier test by 38 in VN."}, "notes": ["The spectrum is that of independent particles, without local fields or spin–orbit coupling. The free electrons' damping isn't calculated, but taken as 0.1 eV. The transitions between bands are smeared by 0.1 eV, and their lifetimes, which would smooth peaks and dips, are left out.", "A reflectance is a flat surface's at normal incidence, and the colour is that of its mirror reflection in daylight. They and ε are means over polarisations. The film is free-standing and has that mean ε, and the sunlight is AM1.5G. The sphere is far smaller than the wavelength, and a value for a range is a mean over photon energy. The dip is the lowest clear local minimum from 390 to 750 nm, and its place is only rough.", "These are the figures of the magnetic order that is given, and can change much with that order. The plasma energy and colour can be far off if the moments are false. r²SCAN misplaces the f levels of Gd, so the transitions from or to them are unreliable.", "The lowest plasmon is taken as the first energy at which ε₁ rises through zero with an ε₂ under 2, or under 5 if that zero is sharp. The strongest peak of energy loss can lie far higher. Over 8 eV ε₁ often grazes zero, so the plasmon can be many eV wide, and another zero could have counted. Its energy hasn't been tested against measurement.", "The remaining notes are on the crystal's structure and ground state.", "r²SCAN can choose the wrong magnetic order in a metal."], "caution": "The crystal's structure or ground state is in some doubt; see the notes after the results.", "values": {"unscreened_plasma_energy_of_free_electrons_eV": 2.97, "lowest_plasmon_eV": 12.46, "interband_onset_eV": null, "reflectance_percent": {"450 nm": 48, "550 nm": 53, "633 nm": 59, "650 nm": 60}, "permittivity_at_633_nm": {"ε1": -5.9, "ε2": 17}, "dip_in_reflectance": {"wavelength_nm": 390, "reflectance_percent": 39}, "interband_ε2": {"0.5 eV": 39, "0.75 eV": 39, "1 eV": 36, "1.25 eV": 31, "1.5 eV": 28, "2 eV": 16, "3 eV": 8.6, "5 eV": 7.0}, "plasmonic_quality_−ε1/ε2_at_633_nm": 0.35, "colour_CIELAB": {"L*": 78, "a*": 1, "b*": 7, "C*": 7}, "sunlight_absorbed_by_an_opaque_piece_percent": 43, "daylight_through_a_10_nm_film_percent": 31, "absorption_of_a_small_sphere_in_water_um2_per_um3": {"400 to 700 nm": 22, "700 to 1350 nm": 4.9}, "mean_interband_ε2_from_800_to_2500_nm": 34}, "structure": {"cell": {"a": 4.887}, "sites": [["Gd", "3c", 0, 0.5, 0.5], ["In", "1a", 0, 0, 0]], "relaxed_in": "r²SCAN", "starting_structure": "a calculated one from the Materials Project"}, "ground_state": {"method": "r²SCAN", "program": "dft", "energy_above_hull_meV_per_atom": 0, "magnetic_order": "ferromagnetic"}, "notes_on_the_results": {"notes": ["The mean ε₁ first rises through zero at 0.52 eV, but with an ε₂ of 44 that is too damped to count as a plasmon. The lowest zero that is sharp, or has little loss, is the plasmon at 12.46 eV.", "Up to 8 eV, the mean ε₂ of the transitions between bands has a local peak of 8.5 at 4.7 eV. It is already over 1 at 0.3 eV, the lowest energy that is looked at, so no onset is given. A clear window, in which it stays under 1 just above the plasmon, is looked for only where the plasmon lies under 5 eV.", "Between 0.5 and 5 eV, a small sphere of it in water absorbs with its most prominent peak at 3.99 eV, where its cross-section for each volume is 55 μm² per μm³ and ε is −0.86 + 6.7i. The sphere's plasmon needs ε₁ near −3.5 and a small ε₂.", "The remaining notes are on the crystal's structure and ground state.", "Learned potentials relaxed some other structures of this formula and put them higher, and DFT didn't calculate them, so one may still be lower."]}, "run_times": {"this_property": ["r²SCAN single point with independent-particle optics (4 atoms, 2,048 k-points, 115 bands, k·p interpolation between the k-points, spin-polarised): 3.1 min on 4 vCPUs (Intel Xeon)."]}}